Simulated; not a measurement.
{"material": "amorphous La₅₄Al₄₆ oxide", "nominal_atomic_percent": {"Al": 18.4, "La": 21.6, "O": 60.0}, "how_its_cells_were_made": "The learned potential PET-MAD-S 1.6 cooled 6 melts of about 100 atoms (starting temperature 3500 to 3700 K) at 77 to 82 K/ps, with its pressure corrected to DFT's, to 45% of their starting temperature, and then to 300 K in a few ps. VASP, in r²SCAN+rVV10 without spin, then relaxed each glass's atoms and volume at 0 K. Springs kept the hot anions from pairing. So fast a quench leaves more disorder than a real glass has, and the composition may really crystallise or unmix.", "cell": "Number 5 of 6. One cell's values scatter about the glass's.", "atoms_in_the_cell": {"Al": 18, "La": 22, "O": 60}, "structure": {"method": "A learned potential's quench, last relaxed in r²SCAN+rVV10 by our DFT code.", "cubic_cell_side_angstrom": 11.275, "positions_angstrom": {"Al": [[5.69, 4.13, 9.93], [11.11, 3.57, 9.95], [4.95, 1.1, 10.67], [5.47, 1.49, 2.14], [7.19, 0.33, 6.53], [3.08, 1.24, 2.72], [10.48, 5.4, 0.6], [8.62, 10.99, 11.04], [10.74, 4.53, 7.29], [2.58, 9.07, 8.44], [5.63, 6.7, 0.65], [5.8, 6.34, 3.86], [4.69, 1.13, 7.4], [6.32, 9.93, 1.01], [3.52, 7.12, 4.82], [0.79, 10.63, 1.97], [10.35, 1.64, 5.99], [10.56, 1.32, 0.02]], "La": [[0.08, 8.59, 10.54], [6.33, 9.34, 8.79], [9.93, 10.53, 8.12], [7.9, 3.67, 1.26], [2.54, 3.89, 5.67], [0.73, 6.94, 2.86], [5.52, 10.1, 4.22], [0.89, 7.21, 6.53], [5.43, 5.74, 7.15], [9.4, 4.95, 4.53], [8.56, 7.71, 2.02], [8.85, 0.12, 3.12], [3.59, 9.09, 0.18], [1.8, 1.23, 8.69], [0.21, 3.11, 2.64], [0.99, 10.44, 5.12], [8.71, 6.23, 9.14], [8.09, 2.33, 8.86], [3.62, 4.55, 1.72], [2.27, 5.5, 9.66], [8.52, 8.11, 5.79], [6.38, 2.86, 4.73]], "O": [[0.41, 0.99, 1.33], [6.61, 0.23, 1.99], [2.23, 9.4, 6.79], [9.46, 8.45, 9.2], [5.43, 10.87, 6.83], [7.9, 10.02, 6.96], [2.12, 8.05, 4.41], [6.08, 2.47, 10.54], [9.92, 6.03, 6.82], [8.83, 1.29, 0.57], [7.01, 4.47, 8.81], [4.31, 4.64, 9.01], [1.15, 4.86, 7.51], [10.79, 9.95, 2.97], [1.59, 3.29, 9.86], [11.19, 5.46, 10.23], [10.67, 1.16, 4.35], [9.97, 4.98, 2.29], [1.46, 9.26, 1.09], [7.05, 7.33, 7.74], [5.21, 7.7, 4.89], [5.49, 10.72, 10.91], [8.69, 5.57, 0.12], [7.14, 0.55, 4.79], [6.35, 1.87, 7.2], [8.46, 2.96, 3.43], [9.8, 7.18, 3.95], [4.99, 9.38, 2.05], [4.04, 5.83, 3.64], [7.92, 11.23, 9.47], [6.43, 6.49, 2.25], [3.18, 6.28, 6.31], [7.01, 5.52, 4.88], [4.19, 1.04, 9.11], [8.12, 9.8, 0.92], [10.35, 10.76, 10.78], [4.78, 4.0, 5.8], [4.04, 1.4, 1.03], [4.14, 8.62, 9.08], [5.8, 5.02, 0.14], [1.53, 7.64, 8.82], [10.71, 1.75, 9.58], [5.8, 3.18, 2.38], [9.85, 3.97, 8.68], [1.86, 10.24, 9.56], [10.63, 7.21, 0.97], [10.51, 3.36, 6.03], [3.83, 6.73, 0.58], [2.12, 11.14, 3.05], [7.69, 9.2, 3.79], [10.61, 9.1, 6.26], [4.59, 1.09, 3.62], [3.17, 1.73, 6.75], [10.49, 3.31, 0.35], [1.35, 5.03, 1.4], [2.49, 2.84, 3.11], [0.76, 5.15, 4.42], [0.26, 0.69, 6.9], [8.85, 1.2, 6.86], [6.27, 8.19, 11.27]]}}, "density": {"method": "The volume that VASP's r²SCAN+rVV10 gave after the learned potential's quench.", "known_error": "It was 4% from the measured density (root mean square) in 45 oxide glasses and dense films.", "g_per_cm3": 5.21}, "thermal_conductivity": {"method": "Calculated by the harmonic theory of Allen and Feldman, in r²SCAN+rVV10 without spin, by our plane-wave PAW DFT code. That relaxed the cell's atoms again at its volume, to 0.003 eV/Å, and found its force constants by perturbation theory, at 500 eV and Γ. They were interpolated to 4×4×4 wavevectors, with the long-ranged forces of the Born charges. A mode's diffusivity sums its couplings to the others by the heat flux, and we gave that sum's delta function a Gaussian's standard deviation of 1.1 meV, which is four spacings of the lower half of the modes. The modes have Bose–Einstein statistics, and the structure is frozen at every temperature. Anharmonicity, the long free paths of sound waves, any electrons' heat and a film's interfaces are left out.", "known_error": "It usually reads low, and it failed its check on films. For about 55 bulk oxide glasses at room temperature, it gave a median 0.8 of the measured value, and 0.65 to 1.1 for eight in ten. About a quarter of those were measured as diffusivities, which we multiplied by our own heat capacities. For 19 oxide and nitride films the median was 0.8 too, but that range was 0.5 to 1.6, and it predicted the changes between one laboratory's films no better than assuming none. In–Zn and In–Ga–Zn oxides read 0.45 to 0.75, and no oxide of Hf or Zr could be checked. Other temperatures are nearly unchecked, and the cold values can be much lower still, as Si₃N₄'s was at 100 K.", "cautions": ["Some of these results are doubtful; see the notes after them."], "at_300_k_w_per_m_k": 0.749, "along_x_y_and_z_at_300_k_w_per_m_k": [0.746, 0.777, 0.725], "by_temperature_w_per_m_k": {"100 K": 0.384, "150 K": 0.529, "200 K": 0.63, "250 K": 0.7, "300 K": 0.749, "400 K": 0.81, "500 K": 0.844, "600 K": 0.864}, "notes_on_the_results": {"cautions": ["In this cell, some interpolated modes away from Γ are imaginary, and are left out."]}}, "dielectric_response": {"method": "Perturbation theory in r²SCAN+rVV10 by our DFT code, on a shifted 2×2×2 mesh, with the ions' part from the harmonic modes at Γ. One soft mode can dominate that part in a cell.", "known_error": "These weren't themselves checked against measurements. In 356 oxide cells both constants were a median 2% above those of a method in VASP, whose static constant erred by about 25% against measured oxides. That one was 1.6 to 1.8 times too high for five of nine films with much La or Zr, and only 0.4 to 0.6 of the four highest measured constants, those of Nb₂O₅, SrTa₂O₆, LaLuO₃ and a bismuth borate.", "electronic_dielectric_constant": 3.7, "static_dielectric_constant": 18.3, "mean_born_charges_e": {"Al": 2.66, "La": 4.02, "O": -2.27}}, "run_times": ["r²SCAN+rVV10 relaxation, perturbation theory with a field and Allen–Feldman sums in our DFT code (100 atoms): 545 s on 16 vCPUs (AMD EPYC)."]}